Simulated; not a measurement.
{"step": "Al(CH3O)Cl2* → AlCl2* + CH3O*", "face": "Al₃Ta(110)", "about": "Part of a network of reactions for the thermal atomic layer deposition of Al3Ta on itself. The slab was cut from the crystal at rev-vdW-DF2's lattice (a = 3.846, c = 8.550 Å), and is 8.1 Å thick, with its lowest 57% of atoms held and Al outermost. In rev-vdW-DF2 it had the lowest surface energy of 23 endings of 9 low-index faces that aren't polar, each in its smallest cell, at chemical potentials midway between those of the film's equilibria with its two neighbouring solids. In rev-vdW-DF2's tests of this slab with Cl, CO and an adatom, a finer k-mesh than the energies' moved an energy of adsorption by up to 0.01 eV (0.7%), a wider cell (where the site was the same) by 0.01 eV (0.6%), and more held layers by 0.04 eV (2.3%), where the percentages are of those energies' mean size.", "method": "Plane-wave PAW DFT in our DFT code. rev-vdW-DF2 made the structures and vibrations, from starts that learned potentials proposed, and r²SCAN+rVV10, optB88-vdW and RPBE are single points on those structures. optB88-vdW is close kin to rev-vdW-DF2, so their agreement shows little, and RPBE has no dispersion, so it binds large fragments too weakly. A star marks what is adsorbed. Each fragment is alone in its cell on a clean face, where a film that grows is crowded and rough. Energies are electronic, with no zero-point energy unless they say so. The slab is Al66Ta18, with its lowest 48 atoms held, in a cell of 1.40 nm² by 25 Å, with a dipole correction. Its k-mesh is 2×2 shifted for structures and 3×3 for energies, which are extrapolated from a Gaussian smearing of 0.2 eV. Each energy had a search for lower electronic states. rev-vdW-DF2's also tested for a magnet, and the other methods have spin only where it found one. Wavenumbers are with the slab held still, so by the reduced mass the stretch of a bond to one of its atoms is too low, by up to about half where that atom is much the lighter. Reactants and products are each at their lowest found, and apart, from runs that aren't among those timed here. Free molecules and solids were relaxed in rev-vdW-DF2 too, in cells and meshes of their own, and each method has one cutoff for them and the slab. Atoms count as bonded within 1.22 times the sum of their covalent radii plus 0.1 Å, and hollows of different stacking aren't told apart.", "search": "The learned potential PET-MAD began 18 scans and 40 guesses with the bonds half made, and refined the lowest, which it also tried at 24 other places. Another learned potential climbed from 32 copies of the lowest tops. DFT tried 2 of the lowest paths, and a lower one may exist. Moves between sites and conformers are taken to be faster than the step. One calculator jumped between all these structures, which is the likely cause of any warning on its trajectory's energy.", "known_errors": ["Against 15 barriers of small molecules on Ru, Rh, Ir and NiAl, derived from measurements (three are those of functionals that match molecular beams, one of them RPBE), the mean absolute error was 0.41 eV (46% of the mean size) in rev-vdW-DF2, 0.50 (55%) in r²SCAN+rVV10, 0.35 (39%) in optB88-vdW and 0.16 (18%) in RPBE. On average rev-vdW-DF2 put the 7 from the gas 0.56 eV (77%) too low, the 5 splittings on the surface 0.29 eV (31%) too low and the 3 recombinations 0.28 eV (22%) too high. In rev-vdW-DF2, 29 differences between them of over 0.2 eV (0.87 on average) were 58% off, and 86% had the right sign. So rev-vdW-DF2 missed our pass mark (0.2 eV and 25%, with differences under 50% off and 85% right in sign). RPBE met it. Trends between faces are barely tested. No measured case had a halogen, a precursor or a large ligand, or was on Mo or a silicide.", "In all 26 whole reactions that were checked against tabulated enthalpies (of metal halides, carbonyls and RuO₄), all four methods put the way from the gaseous precursor to the film too far uphill, by a mean 1.6 to 1.9 eV a molecule (47% to 57% of the mean size). Their spread doesn't show this error, and how it's shared among the steps is unknown.", "A random 162 steps were searched again on PET-MAD alone, about three times as hard and from another seed. In rev-vdW-DF2 its top was over 0.1 eV lower (about 14% of a typical barrier) in 24, and that much higher in 11. Only 10 of the lower ones were converged saddles that lead to the products, and those were at most 0.5 eV lower.", "As a test of the program alone, VASP made r²SCAN+rVV10 single points on the same structures for 1099 steps of smaller fragments without spin. Its barriers differed from our DFT code's by a mean 0.004 eV (0.6% of their mean size), and by at most 0.03."], "outcome": "The top is a saddle that was converged on DFT's forces, with a negative curvature along its mode. DFT relaxations from its two sides gave the structures before and after it. Those could stop at 0.05 eV/Å, so either may be a shelf and no true minimum.", "top_above_the_reactants_eV": {"rev-vdW-DF2": 0.92, "r²SCAN+rVV10": 1.04, "optB88-vdW": 0.95, "RPBE": 0.91, "range": "0.13 eV, 14% of their mean size (0.12 eV without RPBE)"}, "top_above_the_free_molecule_eV": {"rev-vdW-DF2": -1.91, "r²SCAN+rVV10": -1.98, "optB88-vdW": -1.9, "RPBE": -0.94, "range": "1.04 eV, 62% of their mean size (0.08 eV without RPBE)", "signs": "agree"}, "reaction_energy_eV": {"rev-vdW-DF2": 0.8, "r²SCAN+rVV10": 0.89, "optB88-vdW": 0.84, "RPBE": 0.74, "range": "0.15 eV, 18% of their mean size (0.09 eV without RPBE)", "signs": "agree"}, "rates": {"about": "By transition-state theory, at kT/h over the highest in free energy of the top and the two sides, with no tunnelling, diffusion or count of equivalent paths. Where two fragments meet, a constant is per site, and is to be multiplied by both coverages. The adsorbate's atoms vibrate harmonically on a rigid slab, with imaginary modes and those under 50 cm⁻¹ raised to that, which understates the entropy of what is loosely bound.", "°C": [200, 300, 400], "forward": {"rev-vdW-DF2_zero_point_change_to_the_top_eV": -0.03, "rev-vdW-DF2_prefactor_over_the_top_at_300_°C_per_s": "3.7e+12", "log10_rate_constant_per_s": {"rev-vdW-DF2": [3.1, 4.7, 5.9], "r²SCAN+rVV10": [1.8, 3.7, 5.1], "optB88-vdW": [2.8, 4.5, 5.7], "RPBE": [3.1, 4.8, 6.0], "range": [1.3, 1.1, 0.9], "range_without_RPBE": [1.3, 1.0, 0.8]}}, "backward": {"rev-vdW-DF2_zero_point_change_to_the_top_eV": -0.01, "rev-vdW-DF2_prefactor_over_the_top_at_300_°C_per_s": "1.5e+12", "log10_rate_constant_per_s": {"rev-vdW-DF2": [10.9, 11.2, 11.3], "r²SCAN+rVV10": [10.7, 11.0, 11.2], "optB88-vdW": [11.1, 11.3, 11.4], "RPBE": [10.5, 10.8, 11.0], "range": [0.6, 0.5, 0.4], "range_without_RPBE": [0.4, 0.3, 0.2]}}, "from_the_gas": {"about": "Of an ideal gas that is trapped at every collision, and then either leaves or takes this step, on 15 sites a nm².", "collisions_per_site_and_s_at_10_Pa": [7100.0, 6500.0, 6000.0], "log10_chance_per_collision": {"rev-vdW-DF2": [0.0, 0.0, 0.0], "r²SCAN+rVV10": [0.0, 0.0, 0.0], "optB88-vdW": [0.0, 0.0, 0.0], "RPBE": [0.0, 0.0, 0.0], "range": [0.0, 0.0, 0.0], "range_without_RPBE": [0.0, 0.0, 0.0]}}}, "in_rev-vdW-DF2": {"apart": {"Al(CH3O)Cl2*": "Al to 4 Al and 1 Ta; O to 1 Al; Cl to 1 Al", "AlCl2*": "Al to 4 Al and 1 Ta; Cl to 1 Al", "CH3O*": "O to 2 Al"}, "along_the_path": {"before": {"eV_against_the_top_on_the_structures_mesh": -0.91, "parting_Al1–O6_Å": 1.85, "bonded": "Al to 4 Al and 1 Ta; O to 1 Al; Cl to 1 Al"}, "top": {"eV_against_the_top_on_the_structures_mesh": 0.0, "parting_Al1–O6_Å": 2.66, "bonded": "Al to 4 Al and 1 Ta; O to 2 Al; Cl to 1 Al"}, "after": {"eV_against_the_top_on_the_structures_mesh": -0.1, "parting_Al1–O6_Å": 3.37, "bonded": "Al to 4 Al and 1 Ta; O to 2 Al; Cl to 1 Al"}}, "at_the_top": {"bonds_to_the_slab_Å": {"Al1–Ta(s)": [2.63], "Al1–Al(s)": [2.79, 2.86, 3.05, 3.14], "O6–Al(s)": [1.88, 2.22], "Cl7–Al(s)": [2.56]}, "own_bonds_Å": {"C2–H3": 1.1, "C2–H4": 1.1, "C2–H5": 1.1, "C2–O6": 1.45, "Al1–Cl7": 2.25, "Al1–Cl8": 2.18}, "bader_charge_e": -1.3, "bader_charges_e": {"Al1": 1.31, "C2": 0.43, "H3": 0.01, "H4": 0.04, "H5": 0.02, "O6": -1.42, "Cl7": -0.86, "Cl8": -0.82}, "work_function_eV": {"clean": 4.01, "with_it": 4.12}, "d_band_centre_of_the_bonded_atoms_when_clean_eV": 0.47, "largest_move_of_a_slab_atom_Å": 0.11, "wavenumbers_cm-1": "172i 38 57 64 81 117 129 133 166 192 212 224 377 401 450 951 1133 1139 1409 1440 1448 2911 2989 3019", "structure_Å": "Al1 0.00 0.00 1.39; C2 2.21 -2.46 2.73; H3 2.51 -3.49 2.48; H4 1.25 -2.49 3.27; H5 2.98 -1.99 3.36; O6 2.07 -1.68 1.52; Cl7 1.06 1.62 2.53; Cl8 -1.16 -1.12 2.87; Ta(s) -0.31 0.06 -1.22; Al(s) -1.70 2.21 -0.04; Al(s) 1.06 -2.18 0.01; Al(s) 1.09 2.28 0.06; Al(s) -1.72 -2.10 0.01; Al(s) 3.72 -2.03 0.08"}}, "notes": ["No barrier was sought between the gas and its adsorbed state."], "run_times": ["a search for a fragment's poses with the learned potential PET-MAD (92 atoms): 698 s on 16 vCPUs (Intel Xeon).", "a search for a step's saddles with the learned potential PET-MAD (92 atoms): 1,652 s on 16 vCPUs (AMD EPYC).", "rev-vdW-DF2 search for a saddle and its ends in our DFT code, with the learned potential PET-MAD choosing the steps (92 atoms): 533 s on 16 vCPUs (AMD EPYC).", "rev-vdW-DF2 relaxation of a slab in our DFT code (84 atoms): 35 s on 16 vCPUs (AMD EPYC).", "rev-vdW-DF2 single point on a slab in our DFT code, with a search for lower electronic states, 3 runs (84 to 92 atoms): 18 to 577 s each on 16 vCPUs (AMD EPYC, Intel Xeon).", "r²SCAN+rVV10 single point on a slab in our DFT code, with a search for lower electronic states, 2 runs (84 to 92 atoms): 126 to 156 s each on 16 vCPUs (AMD EPYC).", "optB88-vdW single point on a slab in our DFT code, with a search for lower electronic states, 2 runs (84 to 92 atoms): 29 to 56 s each on 16 vCPUs (AMD EPYC).", "RPBE single point on a slab in our DFT code, with a search for lower electronic states, 2 runs (84 to 92 atoms): 28 to 48 s each on 16 vCPUs (AMD EPYC).", "searches for saddles and their ends with a learned potential, and not DFT (92 atoms): 28 s on one shared H100.", "rev-vdW-DF2 force constants of an adsorbate by finite differences in our DFT code, 2 runs (92 atoms): 438 to 1,252 s each on 16 vCPUs (AMD EPYC, Intel Xeon)."]}